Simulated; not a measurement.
{"formula": "Sr2Zr7O16", "space_group": "R-3", "property": "point defect", "of": {"defect": "interstitial H"}, "method": {"name": "HSE06 supercell at one k-point, with the atoms held where r²SCAN left them after a search in PBEsol, and corrected for its size", "program": "VASP 6.6.1, with our DFT code for the band gap and the permittivities, and pydefect 0.10.1 for the correction", "known_error": "Hydrogen's levels were 0.09 eV from measured ones on average in eight semiconductors, though in wide gaps it came out deep where a shallow state is also seen."}, "notes": ["Charges from +1 to −1 were calculated, in a supercell of 75 atoms whose images lie 9.7 Å apart. There, at one mean-value k-point, away from Γ, VASP relaxed eleven defect structures with PBEsol, and then, with r²SCAN, the best at each charge that the defect held. A relaxation stops, often at its first step in the second functional, once it is predicted to gain under 4 meV more in the first or 8 meV in the second, and that gain is counted. One that runs out of steps may have up to 50 meV left. The size correction (after Kumagai and Oba) uses a static permittivity of 20 to 22 by axis.", "Only its likeliest places were calculated, so a lower one may have been missed. Only the nearest neighbours are listed, so longer bonds may be left out.", "The remaining notes are on the crystal's structure and ground state.", "The gap in r²SCAN is typically 20 to 30% too narrow, by our tests."], "caution": "Some of these results are doubtful; see the notes after them.", "values": {"host_band_gap_eV": 5.67, "stable_charges": null, "transition_levels": [{"charges": "+1/-1", "above_valence_band_eV": null, "below_conduction_band_eV": null}]}, "structure": {"cell": {"a": 6.417, "c": 26.833}, "sites": [["Sr", "6c", 0, 0, 0.3335], ["Zr", "3a", 0, 0, 0], ["Zr", "18f", 0.0015, 0.3715, 0.885], ["O", "6c", 0, 0, 0.2367], ["O", "6c", 0, 0, 0.4283], ["O", "18f", 0.0057, 0.2802, 0.9577], ["O", "18f", 0.0135, 0.2898, 0.1367]], "relaxed_in": "r²SCAN", "starting_structure": "a calculated one from the Materials Project"}, "ground_state": {"method": "r²SCAN", "program": "our DFT code", "energy_above_hull_meV_per_atom": 0, "magnetic_order": "none"}, "notes_on_the_results": {"notes": ["VASP then ran HSE06 on two of the defect's structures and on the perfect cell, with the atoms held. Those are the states that were stable in r²SCAN or might become so, and the hybrid hasn't tested any other charge. The valence-band top is the perfect cell's highest level, moved by r²SCAN's step from its k-point to the true top, and the gap of 5.7 eV is HSE06's by our DFT code.", "As the Fermi level rises through the gap, the defect's charge seems to go from +1 to −1. (+1/−1) isn't settled: at a charge of 0, the search for a trapped electron found only one that has at most a quarter of its orbital on any one atom, and whose depth this method can't give. Such a carrier can still be a small polaron that one atom shares with its neighbours. By r²SCAN or r²SCAN+rVV10, with the self-interaction taken out, most that we examined had over two thirds of their orbital on seven atoms. Whatever that state's energy, the charges +1 and −1 cross 3.72 eV above the valence-band top and 1.95 eV below the conduction-band bottom, so the donor level is at least that deep. The charge of −1 may not be stable at all, since the state at a charge of 0 may lie lower.", "Counting from the valence-band top, the study from r²SCAN's energies, in the same gap, has (+1/−1) unsettled at 3.61 eV.", "At a charge of +1, it has 1 O at 0.99 Å. At a charge of −1, it has 8 O at 2.20 to 2.50 Å and 6 Zr at 2.31 to 2.47 Å.", "HSE06 often makes so wide a gap too narrow, by a few tenths of an eV or, in the widest, by over 2 eV, so levels may lie further from one edge or both than is given, and one just inside the true gap may be missed."]}, "run_times": {"this_property": ["Our DFT code, r²SCAN single point (25 atoms, 32 k-points): 5 s on 4 vCPUs (AMD EPYC 9R45).", "Our DFT code, HSE06 single point with band energies (25 atoms, 25 k-points, bands at 3 k-points): 96 s on 16 vCPUs (AMD EPYC).", "Our DFT code, r²SCAN single point with band energies (25 atoms, 81 k-points, bands at 4 k-points): 15 s on 4 vCPUs (Intel Xeon 6975P-C).", "Our DFT code, r²SCAN DFPT Γ-point phonons, permittivity and Born charges with their ground state (25 atoms, 32 k-points, further k-points of its own for the field's response): 51 s on 16 vCPUs (AMD EPYC).", "pydefect, finite-size charge corrections, 18 runs: 2 to 3 s each on 4 vCPUs, summing to 44 s.", "Its runs, timed or not, include those on the perfect crystal, and the semilocal search for the defect's structures."]}}